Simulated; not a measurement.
{"formula": "C16H12F3N3O3S", "space_group": "P-1", "property": "relaxed structure and formation energy", "method": {"name": "r²SCAN+rVV10", "program": "dft", "known_error": "On molecular and organic crystals with hydrogen in our tests, none with a Hubbard U, it put 14 formation energies 0.1 eV per atom below their measured enthalpies, and made volumes 5% too small, on average. Its competing phases and elements may have used any of our builds. Put on one zero, their energies agreed within 0.13 meV per atom in nine of ten, but about one magnetic run in fifty ended in another state."}, "notes": ["The hull is built from a list of measured and predicted phases of these elements, in the same method. Most of those were relaxed by a learned potential and then loosely by DFT, which in a few left the potential's cell as it was.", "The formation energy leaves out zero-point energy, which matters with so much hydrogen, and in our tests those of compounds rich in N–H bonds lay 0.06 to 0.19 eV per atom below their measured enthalpies.", "The cohesive energy is relative to free atoms, and not to free molecules.", "An organic compound can lie far above the hull and still keep, since its bonds change only over high barriers.", "The groups are judged by their atoms' distances, and leave out bonds to metals.", "A label such as C1 counts that element's sites, in the structure's order.", "The formation energy is relative to graphite, H₂ molecules, O₂ molecules, N₂ molecules, orthorhombic S₈ and F₂ molecules.", "Our list of phases has no other structure of this formula, so none was compared.", "In a crystal of molecules, the gap in r²SCAN+rVV10 was typically 35 to 45% narrower than by G₀W₀ in our tests."], "structure": {"cell": {"a": 6.333, "b": 10.612, "c": 11.792, "alpha": 75.54, "beta": 89.17, "gamma": 77.34}, "sites": [["C", "2i", 0.0194, 0.3537, 0.4132], ["C", "2i", 0.0034, 0.8507, 0.6322], ["C", "2i", 0.0287, 0.6919, 0.9386], ["C", "2i", 0.0313, 0.1792, 0.0467], ["C", "2i", 0.0264, 0.06, 0.6884], ["C", "2i", 0.1001, 0.7196, 0.6309], ["C", "2i", 0.1182, 0.3547, 0.1159], ["C", "2i", 0.1196, 0.9278, 0.6881], ["C", "2i", 0.1326, 0.1247, 0.7498], ["C", "2i", 0.23, 0.2935, 0.4558], ["C", "2i", 0.2307, 0.0981, 0.0904], ["C", "2i", 0.3114, 0.1611, 0.454], ["C", "2i", 0.3298, 0.0577, 0.808], ["C", "2i", 0.3732, 0.1478, 0.1462], ["C", "2i", 0.4296, 0.6187, 0.3039], ["C", "2i", 0.4143, 0.9278, 0.7997], ["H", "2i", 0.0499, 0.5431, 0.5882], ["H", "2i", 0.0821, 0.8573, 0.9975], ["H", "2i", 0.1268, 0.8921, 0.3588], ["H", "2i", 0.0661, 0.2266, 0.7532], ["H", "2i", 0.0871, 0.4533, 0.1312], ["H", "2i", 0.1872, 0.6294, 0.9681], ["H", "2i", 0.2628, 0.6765, 0.6678], ["H", "2i", 0.2756, -0.0039, 0.083], ["H", "2i", 0.3301, 0.3471, 0.4899], ["H", "2i", 0.4143, 0.1072, 0.8565], ["H", "2i", 0.4236, 0.3125, 0.1899], ["H", "2i", 0.4746, 0.1106, 0.4889], ["O", "2i", 0.231, 0.3899, 0.8226], ["O", "2i", 0.4187, 0.7385, 0.083], ["O", "2i", 0.4926, 0.494, 0.1405], ["N", "2i", 0.1993, 0.0898, 0.4106], ["N", "2i", 0.312, 0.275, 0.1542], ["N", "2i", 0.3112, 0.8638, 0.742], ["S", "2i", 0.4587, 0.3849, 0.8407], ["F", "2i", 0.2254, 0.6026, 0.308], ["F", "2i", 0.4308, 0.7344, 0.3304], ["F", "2i", 0.4526, 0.4799, 0.6119]], "relaxed_in": "r²SCAN+rVV10", "before_relaxation": {"source": "a measured one from the Crystallography Open Database", "space_group": "P-1", "cell": {"a": 6.415, "b": 10.867, "c": 12.155, "alpha": 76.51, "beta": 89.76, "gamma": 77.5}, "sites": [["C", "2i", 0.0098, 0.3456, 0.4202], ["C", "2i", 0.0125, 0.8465, 0.6361], ["C", "2i", 0.0241, 0.6852, 0.937], ["C", "2i", 0.0324, 0.1904, 0.0478], ["C", "2i", 0.0386, 0.0483, 0.696], ["C", "2i", 0.1059, 0.7216, 0.6291], ["C", "2i", 0.1224, 0.3591, 0.1163], ["C", "2i", 0.1281, 0.9199, 0.6938], ["C", "2i", 0.1475, 0.1102, 0.7559], ["C", "2i", 0.2145, 0.287, 0.4617], ["C", "2i", 0.2264, 0.1108, 0.0891], ["C", "2i", 0.2938, 0.1613, 0.4535], ["C", "2i", 0.3409, 0.046, 0.8102], ["C", "2i", 0.369, 0.1572, 0.1441], ["C", "2i", 0.4139, 0.6226, 0.2978], ["C", "2i", 0.4211, 0.9184, 0.8029], ["H", "2i", 0.056, 0.5586, 0.5806], ["H", "2i", 0.0764, 0.8439, 0.9881], ["H", "2i", 0.101, 0.9, 0.353], ["H", "2i", 0.1021, 0.2052, 0.7575], ["H", "2i", 0.1057, 0.4457, 0.1395], ["H", "2i", 0.1762, 0.6331, 0.9627], ["H", "2i", 0.2519, 0.6754, 0.6604], ["H", "2i", 0.2644, 0.0157, 0.0826], ["H", "2i", 0.3462, 0.3252, 0.4891], ["H", "2i", 0.4161, 0.0819, 0.8614], ["H", "2i", 0.4247, 0.3187, 0.1797], ["H", "2i", 0.4457, 0.1201, 0.4805], ["O", "2i", 0.2469, 0.3899, 0.8133], ["O", "2i", 0.4189, 0.7335, 0.0894], ["O", "2i", 0.4885, 0.4985, 0.1445], ["N", "2i", 0.1858, 0.0943, 0.405], ["N", "2i", 0.3124, 0.2805, 0.1535], ["N", "2i", 0.3171, 0.8564, 0.746], ["S", "2i", 0.4673, 0.3844, 0.8359], ["F", "2i", 0.2106, 0.6148, 0.294], ["F", "2i", 0.4208, 0.7324, 0.3268], ["F", "2i", 0.487, 0.4745, 0.6188]]}}, "values": {"formation_energy_eV_per_atom": -0.339, "energy_above_hull_meV_per_atom": 282, "cohesive_energy_eV_per_atom": 5.08, "band_gap_eV": 2.71, "gap_is_direct": false, "least_direct_gap_eV": 2.74, "density_g_per_cm3": 1.7, "volume_Å3_per_atom": 9.84, "magnetic_order": "none", "covalent_groups_of_non_metals_per_formula_unit": {"C15H12N3": 1, "CF3O3S": 1}, "dimensions_of_bonding": 0, "is_polar": false, "nearest_neighbours_Å": {"H–N": 1.02, "C–H": 1.08, "C–N": 1.33, "C–F": 1.34, "O–S": 1.45}, "neighbours": {"C1, C3, C4, C5, C6, C9, C10, C11 and C13": "1 H at 1.08 Å and 2 C at 1.38 to 1.40 Å (C–C–C 118 to 120°)", "C2, C8, C14 and C16": "1 N at 1.34 to 1.35 Å and 2 C at 1.39 to 1.48 Å", "C7 and C12": "1 H at 1.08 to 1.09 Å, 1 N at 1.33 to 1.34 Å and 1 C at 1.38 to 1.39 Å (N–C–C 120 to 123°)", "C15": "3 F at 1.34 Å and 1 S at 1.84 Å", "H1, H2, H3, H4, H5, H6, H7, H8, H9, H10 and H12": "1 C at 1.08 to 1.09 Å", "H11": "1 N at 1.02 Å, facing 1 O at 2.01 Å (N–H···O 129°)", "O1, O2 and O3": "1 S at 1.45 Å", "N1 and N3": "2 C at 1.33 to 1.34 Å (118 to 119° apart)", "N2": "1 H at 1.02 Å and 2 C at 1.34 and 1.35 Å (C–N–C 124°)", "S": "3 O at 1.45 Å and 1 C at 1.84 Å", "F1, F2 and F3": "1 C at 1.34 Å"}, "lowest_mixture_of_other_formulas": [{"formula": "C", "share_of_atoms": 0.382}, {"formula": "NH4HF2", "space_group": "Pmna", "share_of_atoms": 0.316, "formation_energy_eV_per_atom": -1.183, "structure_is_from": "the Materials Project"}, {"formula": "NH4HCO3", "space_group": "Pccn", "share_of_atoms": 0.197, "formation_energy_eV_per_atom": -0.965, "structure_is_from": "the Materials Project"}, {"formula": "C3H3O3N3", "space_group": "C2/c", "share_of_atoms": 0.079, "formation_energy_eV_per_atom": -0.711, "structure_is_from": "the Materials Project"}, {"formula": "S", "share_of_atoms": 0.026}], "energy_above_that_mixture_meV_per_atom": 282}, "measured": ["Measured at an unlisted temperature: a = 6.415 Å, b = 10.867 Å, c = 12.155 Å, α = 76.51°, β = 89.76° and γ = 77.50° (Hergold-Brundic et al., Acta Crystallographica C, 1996; COD 2005817). The relaxed volume is 6.9% smaller. In the measured cell, the relaxed fractional coordinates put every atom but H within 0.23 Å of its measured place, and every H within 0.29 Å. A measured place of H is often rough, above all where it was found with X-rays, which hardly see H and put it too near the atom that it is bonded to."], "notes_on_the_results": {"notes": ["DFT reaches this structure both by itself and after a learned potential has taken the relaxation's first steps. No distortion of lower symmetry was looked for, except any that an order of spins or orbitals brings, so the crystal may be unstable against one.", "Its volume ends 7% smaller than in the measured structure from which it began. The calculation leaves out thermal and zero-point expansion.", "The strongest bonds, judged by their lengths, form separate C₁₅H₁₂N₃ and CF₃SO₃ groups, and the shortest contact between those is H–O at 2.01 Å. Between atoms other than H it is F–F at 2.65 Å.", "No moments survive from a start with parallel spins.", "The band gap is indirect, from the zone-boundary point k = (0, 0.5, 0.5) to a point near k = (0.19, 0.25, 0.48). At their nearest, the two edges' k-points lie 0.27 Å⁻¹ apart. The least direct gap lies at the zone-boundary point k = (0, 0, 0.5). Here k is in the reciprocal axes of the conventional cell."]}, "run_times": {"relaxation_and_ground_state": ["The learned potential PET-MAD, first guess at the structure, which DFT may not use (76 atoms): 50 s on 4 vCPUs (AMD EPYC).", "r²SCAN+rVV10 single point, 2 runs (76 atoms, 12 k-points, spin-polarised): 10 to 17 s each on 16 vCPUs.", "r²SCAN+rVV10 relaxation, 4 runs (76 atoms): from 6 s (12 k-points, 2 steps) to 29 s (12 k-points, 16 steps) on 16 vCPUs (AMD EPYC), summing to 88 s.", "r²SCAN+rVV10 single point with band energies, 3 runs (76 atoms, 12 k-points): from 8 s (bands at 15 k-points) to 25 s (bands at 60 k-points) on 16 vCPUs (AMD EPYC), summing to 55 s.", "Together these used 49 vCPU-minutes."]}}